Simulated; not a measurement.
{"formula": "Ag5UCl12", "space_group": "P-1", "property": "a calculation that gave no result", "of": {"calculation": "a calculation of field gradients", "settings": {"element": "Cl", "spin_orbit": false}}, "method": {"name": "a calculation of field gradients, for the crystal as relaxed in r²SCAN+rVV10", "program": "dft"}, "notes": ["The remaining notes are on the crystal's structure and ground state.", "A partly filled 5f shell has several states in r²SCAN, and a calculation can end in one that is up to 0.1 eV per atom above the lowest, with another gap and another ranking of the magnetic orders. In our tests against measurement, r²SCAN bound uranium's fluorides and chlorides too strongly, by 0.06 to 0.24 eV per atom, and most at its highest valences.", "The ground state's moments on uranium are the spins alone, without the orbital moments that spin–orbit coupling brings. The real moments on uranium, and their order, may be quite different, or they may vanish.", "r²SCAN puts the filled 5f levels of uranium too high and the empty ones too low, which can close a gap, and then makes its magnetic order unreliable.", "Without a U, r²SCAN+rVV10 can turn an insulating oxide or halide with moments into a metal.", "r²SCAN+rVV10 can give a metal moments that are too large, or that the real one lacks, and can choose the wrong order."], "caution": "The crystal's structure or ground state is in some doubt; see the notes after the results.", "structure": {"cell": {"a": 6.475, "b": 6.391, "c": 12.459, "alpha": 86.77, "beta": 101.5, "gamma": 117.7}, "sites": [["Ag", "1a", 0, 0, 0], ["Ag", "2i", 0.2619, 0.0055, 0.7434], ["Ag", "2i", 0.3335, 0.6532, 0.9971], ["U", "1f", 0.5, 0, 0.5], ["Cl", "2i", 0.0153, 0.3037, 0.1267], ["Cl", "2i", 0.1362, 0.9979, 0.3806], ["Cl", "2i", 0.2344, 0.6814, 0.6152], ["Cl", "2i", 0.3145, 0.3519, 0.8675], ["Cl", "2i", 0.3486, 0.9732, 0.1215], ["Cl", "2i", 0.451, 0.6662, 0.3796]], "relaxed_in": "r²SCAN+rVV10", "starting_structure": "a calculated one from the Alexandria database"}, "ground_state": {"method": "r²SCAN+rVV10", "program": "dft", "energy_above_hull_meV_per_atom": 21, "magnetic_order": "ferromagnetic", "kind_of_order_is_decided_in_this_method": false}, "notes_on_the_results": {"notes": ["The electrons settled in another state when they were calculated again.", "The remaining notes are on the crystal's structure and ground state.", "The magnetic order is undecided, since the lowest states are too close to rank with confidence."]}, "run_times": {"this_calculation": ["r²SCAN+rVV10 single point with electric field gradients, 3 runs (18 atoms, spin-polarised): from 4.2 min (224 k-points) to 14 min (480 k-points) on 16 vCPUs, summing to 25 min."]}}